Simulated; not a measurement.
{"formula": "Y2ScPt2", "space_group": "P4/mbm", "property": "Bader charges", "method": {"name": "r²SCAN, with Bader's analysis of the density", "program": "our DFT code", "known_error": "In our tests on over 100 crystals, our DFT code's and VASP's mean charges of an element differed by 0.01 e in the median, and by about 0.3 e at most, in perchlorates, where our DFT code's match a calculation with all the electrons."}, "notes": ["A Bader charge is not an oxidation state: in a salt it's usually smaller, and in an alloy it also counts how the atoms share the space.", "Our own script averages the atoms' charges, and gives any maximum of the density on a bond between two like atoms of a non-metal or metalloid to those atoms.", "Electrons between the atoms, as in an electride, count as an atom's unless the density has a maximum there.", "The values leave out spin–orbit coupling."], "structure": {"cell": {"a": 7.402, "c": 4.106}, "sites": [["Y", "4g", 0.1654, 0.6654, 0], ["Sc", "2b", 0, 0, 0.5], ["Pt", "4h", 0.3595, 0.8595, 0.5]], "relaxed_in": "r²SCAN", "starting_structure": "a calculated one from the Alexandria database"}, "values": {"mean_charges_e": {"Y": 1.67, "Sc": 1.08, "Pt": -2.21}, "mean_basin_volumes_Å3": {"Y": 15.8, "Sc": 17.0, "Pt": 31.9}}, "ground_state": {"method": "r²SCAN", "program": "our DFT code", "energy_above_hull_meV_per_atom": 56, "magnetic_order": "none"}, "run_times": {"this_property": ["Our DFT code, r²SCAN single point with Bader charges (10 atoms, 384 k-points): 30 s on 4 vCPUs (AMD EPYC)."]}}